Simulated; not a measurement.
{"formula": "BaSr2Sn3O9", "space_group": "C2", "property": "Bader charges", "method": {"name": "r²SCAN, with Bader's analysis of the density", "program": "our DFT code", "known_error": "In our tests on over 100 crystals, our DFT code's and VASP's mean charges of an element differed by 0.01 e in the median, and by about 0.3 e at most, in perchlorates, where our DFT code's match a calculation with all the electrons."}, "notes": ["A Bader charge is not an oxidation state: in a salt it's usually smaller, and in an alloy it also counts how the atoms share the space.", "Our own script averages the atoms' charges, and gives any maximum of the density on a bond between two like atoms of a non-metal or metalloid to those atoms.", "The values leave out spin–orbit coupling.", "The remaining notes are on the crystal's structure and ground state.", "The gap of an oxide of Zn, Cd, In or tetravalent Sn in r²SCAN is often half the real one."], "values": {"mean_charges_e": {"Ba": 1.57, "Sr": 1.63, "Sn": 2.59, "O": -1.4}, "mean_basin_volumes_Å3": {"Ba": 21.1, "Sr": 16.4, "Sn": 9.5, "O": 13.4}}, "structure": {"cell": {"a": 9.973, "b": 5.794, "c": 14.083, "beta": 90.25}, "sites": [["Ba", "4c", 0.1668, 0, 0.3327], ["Sr", "2a", 0, 0.4984, 0], ["Sr", "2b", 0, 0.5067, 0.5], ["Sr", "4c", 0.1668, 0.0087, 0.8353], ["Sn", "4c", 0.0004, 0.5018, 0.7523], ["Sn", "4c", 0.1664, 0.0024, 0.082], ["Sn", "4c", 0.1665, 0.001, 0.584], ["O", "2a", 0, 0.9348, 0], ["O", "2b", 0, 0.0611, 0.5], ["O", "4c", 0.0564, 0.2439, 0.1556], ["O", "4c", 0.0667, 0.7457, 0.6569], ["O", "4c", 0.0993, 0.2464, 0.6781], ["O", "4c", 0.1078, 0.7383, 0.1705], ["O", "4c", 0.1666, 0.4597, 0.3319], ["O", "4c", 0.1661, 0.5688, 0.8359], ["O", "4c", 0.2214, 0.2623, 0.9906], ["O", "4c", 0.229, 0.7417, 0.4938]], "relaxed_in": "r²SCAN", "starting_structure": "a calculated one from the Materials Project"}, "ground_state": {"method": "r²SCAN", "program": "our DFT code", "energy_above_hull_meV_per_atom": 11, "magnetic_order": "none"}, "run_times": {"this_property": ["Our DFT code, r²SCAN single point with Bader charges (30 atoms, 96 k-points): 29 s on 16 vCPUs (AMD EPYC)."]}}